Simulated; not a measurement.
{"formula": "MoTeSe", "space_group": "R3m", "property": "refractive index and optical absorption", "method": {"name": "r²SCAN+rVV10 by independent particles, moved to HSE06's gap, without excitons, local fields, phonons or spin–orbit coupling", "program": "dft", "known_error": "In our tests on 54 crystals with direct gaps over 1.2 eV, it missed the refractive index measured below the gap by 3% on average, while Abbe numbers were about a quarter too high, and absorption near the edge was often only half the measured."}, "notes": ["Local fields would lower the index and the absorption most for light polarised perpendicular to its layers. In our tests on four layered semiconductors, that index less the one within the layers was 0.2 to 0.6 too high, so a large birefringence may be half the real one, and a small one many times too small or of the wrong sign. If p, d or f levels of Te form a band edge, spin–orbit coupling mixes them, which can shrink the spread between polarisations.", "The onsets share the error of HSE06's gap. In our tests on 150 semiconductors to which it gave 1 to 4 eV, HSE06 missed the measured gap by 0.3 eV on average, and was up to about 1 eV too narrow in ionic ones.", "Coordinates of k are in the reciprocal axes of the conventional cell.", "The remaining notes are on the crystal's structure and ground state.", "Without spin–orbit coupling, a narrow gap in r²SCAN+rVV10 of a compound of Sb, Te, Hg or Tl can be too wide as well as too narrow."], "caution": "Some of these results are doubtful; see the notes after them.", "structure": {"cell": {"a": 3.426, "c": 20.349}, "sites": [["Mo", "3a", 0, 0, 0], ["Te", "3a", 0, 0, 0.4245], ["Se", "3a", 0, 0, 0.2547]], "relaxed_in": "r²SCAN+rVV10", "starting_structure": "a calculated one from the Open Quantum Materials Database"}, "values": {"refractive_index_at_long_wavelengths": 3.79, "electronic_permittivity": 14.3, "refractive_index_at_589_nm": 5.02, "refractive_index_at_589_nm_by_polarisation": {"across c": 5.55, "along c": 3.84}, "birefringence_at_long_wavelengths": 0.812, "birefringence_at_589_nm": 1.702, "abbe_number": null, "onset_of_direct_absorption_at_1_per_μm_eV": 1.7, "onset_above_band_gap_eV": 0.53, "onset_of_direct_absorption_at_10_per_μm_eV": 1.72, "direct_absorption_at_589_nm_per_μm": 22, "efficiency_of_an_ideal_solar_cell_0.5_μm_thick_by_direct_absorption_percent": 17.8}, "ground_state": {"method": "r²SCAN+rVV10", "program": "dft", "energy_above_hull_meV_per_atom": 25, "magnetic_order": "none"}, "notes_on_the_results": {"notes": ["Every transition is moved up by 0.33 eV, which makes the least direct gap 1.70 eV, as in HSE06. The band gap in HSE06 is 1.17 eV, and without phonons nothing is absorbed between the two.", "The transition across r²SCAN+rVV10's least direct gap, at a point near k = (0.33, 0.33, 0.56), is allowed: its Kane energy 2|p|²/m is 1.60 eV, as a mean over polarisations (2.4 across c and 0.01 along c).", "Some polarisation reaches 1 per μm at 1.70 eV, and at 2.10 eV all of them do, a spread of 0.40 eV. By axis, it is first reached at 1.70 eV across c and 2.10 eV along c.", "Up to 9 eV, the mean ε₂, smoothed, has peaks of 20 at 3.1 eV, 17 at 4.0 eV and 16 at 5.1 eV.", "Light of 589 nm lies above the direct gap, so the index there is the real part of a complex one, which we haven't tested and which can change fast with the wavelength. The mean index doesn't rise from 656 nm to 486, where it is 4.61 and 4.21, so it has no Abbe number.", "Sunlight (AM1.5G) offers 41.3 mA/cm² above the band gap of 1.17 eV, of which a film 500 nm thick on a mirror, with no reflection at its front, absorbs 22.4 by direct transitions. With only the radiative loss of a perfect absorber with that gap, a film's efficiency would be 17.8%. With so indirect a gap a real film also absorbs with a phonon's help, as silicon does, and could be far more efficient.", "Spin–orbit coupling, which is left out, narrows the least direct gap by 0.19 eV, and may move the onsets by as much."]}, "run_times": {"this_property": ["HSE06 single point with band energies (3 atoms, 256 k-points, bands at 4 k-points): 19 s on 16 vCPUs (AMD EPYC).", "HSE06 single point (3 atoms, 256 k-points): 18 s on 16 vCPUs (AMD EPYC).", "r²SCAN+rVV10 single point with independent-particle optics, 2 runs (3 atoms, 500 k-points): 13 s (1 k-point for the optics, 11 empty bands) and 3.7 min (19 empty bands) on 4 vCPUs (AMD EPYC).", "Together these used 25 vCPU-minutes."]}}